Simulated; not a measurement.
{"formula": "Pb4RhSb3O13", "space_group": "R3m", "property": "band gap", "method": {"name": "HSE06, without phonons or spin–orbit coupling, but for the values that name the coupling", "program": "dft", "known_error": "In our tests on 13 compounds of Ru, Rh or Os without moments, to which it gave under 2.3 eV, HSE06's gap was always wider than the measured one, by 0.35 eV on average."}, "notes": ["The change that spin–orbit coupling makes to the gap is from HSE06 made self-consistent with it.", "Coordinates of k are in the reciprocal axes of the conventional cell.", "The remaining notes are on the crystal's structure and ground state.", "The ground state's two gaps alone don't show whether spin–orbit coupling has inverted the bands."], "values": {"band_gap_eV": 1.38, "gap_type": "direct", "valence_top_at": "Γ", "conduction_bottom_at": "Γ", "least_direct_gap_eV": 1.38, "band_gap_with_spin_orbit_eV": 1.2, "gap_type_with_spin_orbit": "indirect, but nearly direct", "least_direct_gap_with_spin_orbit_eV": 1.22}, "structure": {"cell": {"a": 7.477, "c": 18.004}, "sites": [["Pb", "3a", 0, 0, 0], ["Pb", "9b", 0.1645, 0.8355, 0.8365], ["Rh", "3a", 0, 0, 0.5015], ["Sb", "9b", 0.1662, 0.8338, 0.3354], ["O", "3a", 0, 0, 0.1257], ["O", "9b", 0.1312, 0.8688, 0.691], ["O", "9b", 0.1342, 0.8658, 0.4418], ["O", "9b", 0.1964, 0.8036, 0.2281], ["O", "9b", 0.2033, 0.7967, 0.9807]], "relaxed_in": "r²SCAN", "starting_structure": "a calculated one from the Materials Project"}, "ground_state": {"method": "r²SCAN", "program": "dft", "energy_above_hull_meV_per_atom": 0, "band_gap_eV": 0.39, "band_gap_with_spin_orbit_eV": 0.24, "magnetic_order": "none"}, "notes_on_the_results": {"notes": ["The valence bands are as high at the zone-boundary point k = (0, 0, 1.5), to within 0.01 eV."]}, "run_times": {"this_property": ["HSE06 single point (21 atoms, 4×4×4 k-mesh): 57 s on 16 vCPUs (Intel Xeon).", "HSE06 single point with band energies, 2 runs (21 atoms): 22 s (3×3×3 k-mesh, bands at 3 k-points) and 73 s (50 k-points, bands at 2 k-points) on 16 vCPUs.", "HSE06+SOC single point (21 atoms, 50 k-points): 8.2 min on 32 vCPUs (Intel Xeon).", "Together these used 5.1 vCPU-hours."]}}